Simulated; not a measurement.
{"formula": "Ti2Mn3Ge", "space_group": "P6_3/mmc", "property": "magnetic ordering temperature, exchange couplings and magnons", "method": {"name": "r²SCAN linear response, with a classical Monte Carlo", "program": "The DFT code and UppASD 6.0.2"}, "notes": ["The spins are turned slightly, with all the electrons free to relax, and the energy is mapped on E = −Σ J e·e over pairs of unit vectors, so a positive J favours parallel spins.", "The model leaves out anisotropy, which can hold a collinear order against a small gain.", "The Curie–Weiss temperature is much rougher than an ordering temperature, and can have the wrong sign where couplings compete.", "A coupling's neighbours are the number of such pairs that an atom of its first site has, on average.", "The remaining notes are on the crystal's structure and ground state.", "r²SCAN can give a metal moments that are too large, or that the real one lacks, and can choose the wrong order."], "caution": "Some of these results are doubtful; see the notes after them.", "values": {"curie_temperature_K": null, "mean_field_temperature_K": null, "curie_weiss_temperature_K": -377, "model_keeps_the_order": false, "magnon_bandwidth_meV": null, "mean_spins_with_what_they_induce_μB": {"Mn": 2.24}, "chief_couplings": [{"pair": "Mn–Mn", "distance_Å": 2.37, "neighbours": 1.33, "spins": "opposed", "J_meV": -99.5}, {"pair": "Mn–Mn", "distance_Å": 2.37, "neighbours": 0.667, "spins": "parallel", "J_meV": 18.2}, {"pair": "Mn–Mn", "distance_Å": 2.55, "neighbours": 2, "spins": "67% opposed", "J_meV": -53.7}, {"pair": "Mn–Mn", "distance_Å": 4.32, "neighbours": 2.67, "spins": "opposed", "J_meV": -8.1}, {"pair": "Mn–Mn", "distance_Å": 4.32, "neighbours": 1.33, "spins": "parallel", "J_meV": -4.4}, {"pair": "Mn–Mn", "distance_Å": 4.92, "neighbours": 10, "spins": "parallel", "J_meV": {"from": -22.0, "to": 27.4}}, {"pair": "Mn–Mn", "distance_Å": 5.01, "neighbours": 1.33, "spins": "parallel", "J_meV": 17.9}, {"pair": "Mn–Mn", "distance_Å": 5.01, "neighbours": 0.667, "spins": "parallel", "J_meV": 11.9}, {"pair": "Mn–Mn", "distance_Å": 5.5, "neighbours": 8, "spins": "67% opposed", "J_meV": {"from": 6.9, "to": 9.4}}]}, "structure": {"cell": {"a": 4.918, "c": 8.116}, "sites": [["Ti", "4f", "1/3", "2/3", 0.0634], ["Mn", "6h", 0.8271, 0.6542, 0.25], ["Ge", "2a", 0, 0, 0]], "relaxed_in": "r²SCAN", "starting_structure": "a calculated one from the Alexandria database"}, "ground_state": {"method": "r²SCAN", "program": "dft", "energy_above_hull_meV_per_atom": 59, "magnetic_order": "ferrimagnetic", "kind_of_order_is_decided_in_this_method": false}, "notes_on_the_results": {"notes": ["In this calculation it is a metal. The moment on Ti (0.74 μB) counts as induced, and not as a spin. Induced moments are by Hirshfeld's partitioning. The spins of some of Mn are given the atoms' own moments, by Hirshfeld's partitioning, since the DFT code's figure for the moment that turns with each is much smaller, or of the other sign. The magnons depend on that choice, and are rough.", "All of one atom's couplings add up to: Mn +236 meV. In such a sum each counts as positive where it favours this order. The model fades them out between 12 and 24 Å, and each sum is of the faded ones, though the chief couplings are given whole. Pairs that the crystal's symmetry relates have different couplings in this order, which no Heisenberg model on a rigid lattice would give. One cause may be that the order strains the cell, so that the pairs' lengths differ from those listed by up to 0.10 Å. The couplings are therefore averaged, and then add up to: Mn +101 meV. In the model, parallel spins lie 104 meV per spin above this order, with the structure held.", "Cooled in UppASD, the model ends in a spiral or canted state, 48 meV per spin below this order. That gain is 48.6% of the cooled state's energy. In that state the Mn–Mn pairs at 2.37 Å that are parallel in this order have a mean cosine of −0.50, and the Mn–Mn pairs at 5.50 Å that are opposed in this order have a mean cosine of +0.50. That is for the averaged couplings. With those that were calculated, a small turn lowers this order's energy.", "In a classical Monte Carlo (UppASD) the cooled state orders at 413 K, against 758 K in mean field. Since that state isn't the collinear order that was calculated, neither of its temperatures is given as a value. Couplings from small turns may not hold so far from the calculated order, so they suggest only that turning some spins would lower it. In a ferrimagnet the Curie–Weiss temperature describes only the susceptibility far above the transition, and says little about the transition itself.", "The response is on a k-mesh of 600 points, with a smearing of 0.1 eV.", "A metal's distant couplings converge slowly. In our test on 142 metals of up to 16 atoms, by the force theorem, a k-mesh 1.5 times as fine, with the couplings faded out by 36 Å, changed the mean-field temperature by a median 1%. It changed those stiffnesses and magnon speeds that we would give as values by a median 3%, and one in ten by over 14%, and it reversed the order's stability against small turns in 9 of the metals.", "The remaining notes are on the crystal's structure and ground state.", "The magnetic order is undecided, since the runs disagree on how the lowest states rank.", "In its magnetic order, a distortion strains the crystal by up to 2.0% and shifts atoms by up to 0.04 Å, which is averaged out in the structure that is given."]}, "run_times": {"this_property": ["r²SCAN single point (12 atoms, 96 k-points, spin-polarised, light settings): 14 s on 4 vCPUs (AMD EPYC).", "r²SCAN single point with exchange couplings (12 atoms, 600 k-points, spin-polarised): 12 min on 16 vCPUs (Intel Xeon).", "UppASD, classical Heisenberg Monte Carlo temperature scan with the model's ground state (6 spins and 6,164 couplings per cell, supercells of some thousands of spins): 19 min on 4 vCPUs (AMD EPYC).", "Together these used 4.6 vCPU-hours."]}}